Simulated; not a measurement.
{"formula": "GeS2", "space_group": "I-42d", "property": "point defect", "of": {"defect": "S vacancy"}, "method": {"name": "HSE06 supercell at one k-point, with the atoms held where r²SCAN left them after a search in PBEsol, and corrected for its size", "program": "VASP 6.6.1, with our DFT code for the band gap and the permittivities, and pydefect 0.10.1 for the correction", "known_error": "Seven anion vacancies' levels were 0.5 eV from measured ones on average."}, "notes": ["Charges from +2 to −2 were calculated, in a supercell of 48 atoms whose images lie 11.4 Å apart. There, at one mean-value k-point, away from Γ, VASP relaxed 14 defect structures with PBEsol, and then, with r²SCAN, the best at each charge that the defect held. A relaxation stops, often at its first step in the second functional, once it is predicted to gain under 4 meV more in the first or 8 meV in the second, and that gain is counted. One that runs out of steps may have up to 50 meV left. The size correction (after Kumagai and Oba) uses a static permittivity of 7.5 to 9.0 by axis.", "Only the nearest neighbours are listed, so longer bonds may be left out.", "The remaining notes are on the crystal's structure and ground state.", "The measured crystal that matches it was made under high pressure, and may be only metastable at normal pressure.", "A real form can lie above another if it is made at high pressure or temperature. DFT can also misrank two forms, as r²SCAN puts rutile above anatase, and hcp Co above bcc.", "The gap in r²SCAN is typically 20 to 30% too narrow, by our tests."], "caution": "Some of these results are doubtful; see the notes after them.", "values": {"host_band_gap_eV": 3.7, "stable_charges": [2, 0, -1, -2], "transition_levels": [{"charges": "+2/0", "above_valence_band_eV": 0.92, "below_conduction_band_eV": 2.78}, {"charges": "0/-1", "above_valence_band_eV": 2.41, "below_conduction_band_eV": 1.29}, {"charges": "-1/-2", "above_valence_band_eV": 2.59, "below_conduction_band_eV": 1.11}]}, "structure": {"cell": {"a": 5.676, "c": 9.018}, "sites": [["Ge", "4a", 0, 0, 0], ["S", "8d", 0.2283, 0.25, 0.125]], "relaxed_in": "r²SCAN", "starting_structure": "a measured one from the Crystallography Open Database"}, "ground_state": {"method": "r²SCAN", "program": "our DFT code", "energy_above_hull_meV_per_atom": 7, "magnetic_order": "none"}, "notes_on_the_results": {"notes": ["VASP then ran HSE06 on five of the defect's structures and on the perfect cell, with the atoms held. Those are the states that were stable in r²SCAN or might become so, and the hybrid hasn't tested any other charge. The valence-band top is the perfect cell's highest level, moved by r²SCAN's step from its k-point to the true top, and the gap of 3.7 eV is HSE06's by our DFT code.", "As the Fermi level rises through the gap, the defect's charge goes from +2 to 0, then −1, then −2. (+2/0) lies 0.92 eV above the valence-band top and 2.78 eV below the conduction-band bottom. It takes more than one electron at once (negative U), and there the charge +1 lies 0.59 eV higher. (0/−1) lies 2.41 eV above the valence-band top and 1.29 eV below the conduction-band bottom. (−1/−2) lies 2.59 eV above the valence-band top and 1.11 eV below the conduction-band bottom.", "Counting from the valence-band top, the study from r²SCAN's energies, in the same gap, has (+2/0) at 0.85 eV; (0/−1) at 2.28 eV; (−1/−2) at 2.60 eV.", "At a charge of +2, one Ge atom nearby moves 1.3 Å away from the site, and then has 4 S at 2.19 to 2.53 Å, while one other Ge atom moves 1.3 Å away from the site. At a charge of 0, its 2 nearest Ge (at first 2.23 Å away) move about 0.3 Å inwards. At a charge of −1, with one unpaired electron and 70% of the atoms' spin on two Ge and two S, its 2 nearest Ge (at first 2.23 Å away) move about 0.35 Å inwards. At a charge of −2, its 2 nearest Ge (at first 2.23 Å away) move about 0.35 Å inwards.", "The charge −1 is stable by only 0.09 eV, which is within this method's error, so it may not be stable at all. HSE06 often makes so wide a gap too narrow, by a few tenths of an eV or, in the widest, by over 2 eV, so levels may lie further from one edge or both than is given, and one just inside the true gap may be missed.", "The remaining notes are on the crystal's structure and ground state.", "Its volume ends 6% larger than in the measured structure from which it began, which is beyond the usual error.", "The crystal lies 7 meV per atom above another structure of this formula, a measured one (COD 2106673) in space group P2_1/c, whose strongest bonds, judged by their lengths, form layers."]}, "run_times": {"this_property": ["Our DFT code, r²SCAN single point (6 atoms, 75 k-points): 5 s on 4 vCPUs (AMD EPYC).", "Our DFT code, HSE06 single point with band energies (6 atoms, 75 k-points, bands at 7 k-points): 40 s on 16 vCPUs (AMD EPYC).", "Our DFT code, r²SCAN single point with band energies (6 atoms, 5×5×5 k-mesh, bands at 4 k-points): 6 s on 4 vCPUs (AMD EPYC).", "Our DFT code, r²SCAN DFPT Γ-point phonons, permittivity and Born charges with their ground state (6 atoms, 75 k-points, further k-points of its own for the field's response): 14 s on 16 vCPUs (AMD EPYC).", "pydefect, finite-size charge corrections, 18 runs: 2 to 3 s each on 4 vCPUs (AMD EPYC), summing to 39 s.", "Its runs, timed or not, include those on the perfect crystal, and the semilocal search for the defect's structures."]}}